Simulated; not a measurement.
{"formula": "Cs2KLuCl6", "space_group": "Fm-3m", "property": "relaxed structure and formation energy", "method": {"name": "r²SCAN+rVV10", "program": "dft"}, "notes": ["A learned potential took the relaxation's first steps, and DFT finished it. No distortion of lower symmetry was looked for, except any that an order of spins or orbitals brings, so the crystal may be unstable against one.", "The hull is built from a list of measured and predicted phases of these elements, in the same method. Most of those were relaxed by a learned potential and then loosely by DFT, which in a few left the potential's cell as it was.", "The formation energy is relative to bcc Cs, bcc K, hcp Lu (ferromagnetic in r²SCAN+rVV10, unlike the real metal; the moments lower that metal by about 25 meV per Lu atom) and Cl₂ molecules.", "Our list of phases has no other structure of this formula, so none was compared.", "The relaxed crystal is itself among the listed phases, one from the Materials Project.", "The gap of a halide in r²SCAN+rVV10 is typically 25 to 35% too narrow, by our tests."], "values": {"formation_energy_eV_per_atom": -2.525, "energy_above_hull_meV_per_atom": 6, "cohesive_energy_eV_per_atom": 4.02, "band_gap_eV": 5.97, "gap_is_direct": true, "least_direct_gap_eV": 5.97, "density_g_per_cm3": 3.48, "volume_Å3_per_atom": 33.01, "magnetic_order": "none", "dimensions_of_bonding": 3, "is_polar": false, "nearest_neighbours_Å": {"Lu–Cl": 2.56, "K–Cl": 2.92, "Cs–Cl": 3.88}, "neighbours": {"Cs": "12 Cl at 3.88 Å [CsCl₁₂ cuboctahedron]", "K": "6 Cl at 2.92 Å [KCl₆ octahedron]", "Lu": "6 Cl at 2.56 Å [LuCl₆ octahedron]", "Cl": "1 Lu at 2.56 Å, 1 K at 2.92 Å and 4 Cs at 3.88 Å"}, "lowest_mixture_of_other_formulas": [{"formula": "Cs3LuCl6", "space_group": "C2/c", "share_of_atoms": 0.5, "formation_energy_eV_per_atom": -2.544, "structure_is_by_analogy": true}, {"formula": "CsK2LuCl6", "space_group": "C2/c", "share_of_atoms": 0.5, "formation_energy_eV_per_atom": -2.517, "structure_is_by_analogy": true}], "energy_above_that_mixture_meV_per_atom": 6}, "structure": {"cell": {"a": 10.971}, "sites": [["Cs", "8c", 0.25, 0.25, 0.25], ["K", "4a", 0, 0, 0], ["Lu", "4b", 0.5, 0.5, 0.5], ["Cl", "24e", 0.2664, 0, 0]], "relaxed_in": "r²SCAN+rVV10", "before_relaxation": {"source": "a calculated one from the Materials Project", "space_group": "Fm-3m", "cell": {"a": 11.238}, "sites": [["Cs", "8c", 0.25, 0.25, 0.25], ["K", "4a", 0, 0, 0], ["Lu", "4b", 0.5, 0.5, 0.5], ["Cl", "24e", 0.2699, 0, 0]]}}, "notes_on_the_results": {"notes": ["No moments survive from a start with parallel spins.", "The band gap is direct, at Γ."], "on_the_method": {"known_error": "On compounds with a large volume per atom in our tests, it missed measured formation enthalpies by 0.06 eV per atom and volumes by 1.7% on average. Its competing phases and elements may have used any of our builds. Put on one zero, their energies agreed within 0.13 meV per atom in nine of ten, but about one magnetic run in fifty ended in another state."}}, "run_times": {"relaxation_and_ground_state": ["The learned potential PET-MAD, first guess at the structure, which DFT may not use (10 atoms): 12 s on 4 vCPUs (AMD EPYC).", "r²SCAN+rVV10 single point, 2 runs (10 atoms): 7 s (3×3×3 k-mesh, spin-polarised) and 19 s (5×5×5 k-mesh) on 4 vCPUs (Intel Xeon).", "r²SCAN+rVV10 relaxation (10 atoms, 3×3×3 k-mesh, 5 steps): 14 s on 4 vCPUs (Intel Xeon).", "r²SCAN+rVV10 single point with band energies, 2 runs (10 atoms, 3×3×3 k-mesh): 7 s (bands at 2 k-points) and 19 s (bands at 20 k-points) on 4 vCPUs (Intel Xeon).", "Together these used 5.2 vCPU-minutes."]}}